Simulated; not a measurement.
{"material": "amorphous SiO₂/largely crystalline HfO₂ with an oxide layer of 75% Th and 25% Ba", "family": "dipole layers between amorphous silica and largely crystalline hafnia", "design": {"dopant": "Th", "codopant": "Ba", "share": 25}, "added_cations_1e14_per_cm2": {"Ba": 1.81, "Th": 5.44}, "method": "Learned potentials made this structure. NEP89 quenched the two films, and PET-MAD relaxed them, and then, with every mass set to 25 u, melted the middle of the stack at 5000 K, held it at 3200 K for 4.5 ps, cooled it to 1400 K in 9 ps and then to 100 K, and relaxed it. r²SCAN at 500 eV (PAW, Γ point, dipole correction) then relaxed it for up to 12 steps, towards 0.12 eV/Å. Atoms tagged 0 stayed where the potentials put them, and those tagged 2 moved as one body. The undoped stacks' and crystalline oxides' values were calculated beforehand in the DFT code, with the same PAW files. A threshold shift is the vacuum step of a blank, which is the same stack with a layer of HfO₂, less this stack's.", "check_against_measurements": "This method missed its check: for six elements, differences between mean shifts were 0.32 V off, where 0.25 was allowed and predicting no change gives 0.44. That supports a large change's direction, and not its size. The other quantities are unchecked. No measured shift was compared for Ba. No measured shift was compared for Th.", "limits": "There is no silicon channel, gate metal or fixed charge, and the layer was put at the interface by hand. The potentials have no explicit long-range electrostatics. PET-MAD's energies favour large dipoles more than r²SCAN's do, so it probably exaggerates differences between layers. The slab's free faces can set its gap. The melt's height is fixed by an assumed volume for each oxide, which the added thickness mostly repeats.", "note": "This is one small glass. Its step scatters from glass to glass by 0.6 to 1.2 V, depending on the layer, so only the mean of many is a prediction. A state's shares are as the DFT code divides it among the atoms, and another division would give other shares.", "zero_of_the_shifts": "The blank only adds HfO₂ to HfO₂, which should shift nothing, yet its vacuum step lies 0.26 ± 0.05 V from that of the stack with no layer, for an unknown cause. So the zero of these shifts is unsure by about that much, and those from the blank were mostly more negative than the measured ones.", "threshold_shift_of_all_cells_V": {"mean": -0.793, "standard_error": 0.072, "cells": 128, "mean_from_the_stack_with_no_layer": -0.529}, "r2SCAN": {"vacuum_step_hafnia_less_silica_eV": -1.314, "slab_gap_eV": 4.275, "highest_filled_state_shares": {"Si": 0.0, "O": 0.94, "Hf": 0.03, "Th": 0.02, "Ba": 0.0}, "lowest_empty_state_shares": {"Si": 0.02, "O": 0.47, "Hf": 0.44, "Th": 0.05, "Ba": 0.02}, "threshold_shift_V": -0.708, "largest_force_left_eV_per_angstrom": 0.1, "dopants": {"Ba": {"effective_coordination_number": 6.12, "oxygen_bond_angstrom": 2.709, "share_of_its_oxygens_on_Si": 0.42, "share_of_its_oxygens_on_Hf": 0.67}, "Th": {"effective_coordination_number": 5.49, "oxygen_bond_angstrom": 2.319, "share_of_its_oxygens_on_Si": 0.59, "share_of_its_oxygens_on_Hf": 0.37}}, "Si_O_Si_bridges": 38, "oxygens_on_one_Si": 19, "O_O_bonds": 0}, "structure_from_the_learned_potentials": {"cell_angstrom": [10.5, 10.5, 30.0], "elements": "Si O Si O Si O Si Si O O O Si O Si O O O Si O O O O Si O Si O O O O Si O O O O O O Si Si Si Si Si O O O O O Si O O O O O O O O O Si O O O Si Si O O O Si O Si O O Si Si O O Hf Hf O O Hf O Hf O O O O Hf Hf O Hf O Hf O O Hf O O O O O Hf O Hf O O O O Hf O O O O Hf O O Hf O O Hf Hf O O Hf O Hf Hf O Hf O O O Hf O O O Hf O O O O O O Hf Hf O O Th Th O Ba O O Th Th O Th O O Ba O O O O O Th O O", "tags": "0101000011111101111111011001100100101110100001111000001000010100110100101212211221211221122211122111212111112212111122111222121212212212221212221111111111111111111111", "positions_angstrom": [[3.743, 9.258, 7.39], [5.282, 3.727, 11.031], [0.996, 9.025, 6.549], [4.002, 1.517, 11.099], [5.669, 6.847, 7.557], [3.729, 0.395, 7.604], [1.188, 6.043, 6.23], [9.689, 3.949, 5.998], [9.396, 0.785, 17.303], [1.794, 0.914, 12.843], [0.266, 9.157, 16.127], [8.736, 0.926, 9.386], [0.096, 6.609, 13.589], [1.495, 4.358, 11.07], [6.398, 7.084, 8.982], [7.348, 5.838, 15.177], [4.693, 2.016, 13.546], [6.47, 4.469, 11.872], [0.294, 4.624, 10.025], [8.942, 9.86, 9.739], [5.785, 5.501, 12.946], [0.999, 3.357, 12.2], [3.985, 4.706, 6.351], [9.024, 0.023, 14.899], [4.755, 1.899, 15.188], [5.349, 4.508, 5.425], [6.988, 3.467, 7.259], [8.992, 1.8, 10.692], [4.228, 0.376, 15.557], [10.188, 5.199, 8.664], [9.614, 4.097, 7.626], [9.548, 9.525, 12.315], [8.946, 6.193, 8.948], [3.477, 3.138, 6.589], [1.967, 5.724, 11.823], [4.702, 2.614, 8.671], [5.059, 0.939, 12.398], [6.368, 6.535, 14.033], [4.181, 2.974, 10.17], [4.295, 1.884, 7.287], [10.266, 0.223, 15.983], [2.595, 9.152, 6.241], [4.532, 5.652, 7.601], [8.241, 4.316, 5.293], [0.747, 9.041, 8.16], [2.749, 3.692, 10.206], [1.671, 6.273, 13.35], [8.399, 7.673, 10.876], [0.581, 8.286, 10.476], [8.18, 1.117, 6.255], [0.695, 7.567, 5.882], [9.844, 1.242, 8.264], [0.072, 10.287, 6.061], [0.232, 5.026, 5.412], [2.115, 10.285, 10.364], [2.716, 5.594, 5.826], [6.854, 4.629, 6.107], [5.634, 1.477, 6.474], [7.288, 1.22, 8.665], [4.026, 10.129, 12.481], [9.772, 1.103, 6.613], [9.537, 8.837, 10.838], [5.046, 8.304, 7.054], [3.22, 8.6, 8.784], [5.334, 5.212, 17.18], [7.7, 6.598, 9.878], [6.85, 6.189, 6.617], [1.699, 8.971, 9.463], [0.929, 5.877, 7.841], [10.278, 2.436, 5.814], [2.732, 0.373, 11.709], [7.044, 1.832, 7.169], [4.282, 4.776, 21.057], [3.053, 3.05, 22.694], [8.231, 9.744, 20.611], [1.804, 6.542, 24.281], [5.907, 4.797, 24.705], [9.478, 8.246, 21.106], [2.653, 10.095, 20.592], [0.657, 4.793, 24.707], [1.804, 3.044, 24.281], [1.431, 1.28, 20.922], [8.302, 3.044, 22.695], [3.88, 3.742, 18.842], [6.943, 8.177, 20.681], [9.716, 8.292, 23.177], [7.054, 3.045, 24.281], [1.05, 1.127, 15.746], [2.867, 3.066, 20.583], [0.66, 8.293, 24.701], [4.466, 8.296, 23.176], [5.581, 10.046, 22.891], [1.992, 6.15, 18.725], [5.572, 4.861, 19.325], [9.822, 6.43, 18.975], [0.659, 1.295, 24.704], [8.301, 6.548, 22.694], [6.71, 3.12, 19.116], [4.158, 8.381, 21.128], [5.343, 8.558, 19.448], [3.1, 4.798, 24.653], [8.342, 6.543, 20.457], [0.33, 6.541, 22.891], [7.382, 3.419, 12.648], [4.04, 1.347, 20.932], [9.092, 1.227, 20.739], [7.852, 9.771, 17.428], [9.515, 4.786, 20.972], [0.332, 3.045, 22.89], [3.051, 10.044, 22.693], [9.759, 2.735, 14.348], [9.717, 4.793, 23.178], [1.702, 4.794, 20.771], [9.462, 3.187, 18.952], [0.203, 1.415, 19.303], [2.662, 7.571, 16.61], [8.351, 1.298, 24.652], [1.803, 10.043, 24.278], [6.529, 6.811, 16.821], [1.516, 2.845, 18.997], [7.015, 4.969, 20.828], [9.717, 1.295, 23.177], [5.909, 1.295, 24.706], [7.053, 6.545, 24.28], [8.144, 3.269, 20.516], [3.101, 8.295, 24.651], [2.934, 6.519, 20.577], [3.101, 1.296, 24.646], [4.516, 6.72, 19.236], [8.348, 4.796, 24.649], [4.466, 4.796, 23.178], [1.227, 10.269, 18.852], [8.352, 8.295, 24.653], [8.301, 10.046, 22.695], [0.449, 4.719, 19.119], [5.58, 3.045, 22.892], [3.052, 6.545, 22.694], [5.91, 8.298, 24.704], [3.874, 9.826, 19.028], [0.328, 10.044, 22.891], [2.165, 5.147, 14.452], [4.469, 1.295, 23.175], [7.055, 10.045, 24.282], [5.58, 6.547, 22.89], [6.826, 10.317, 19.154], [3.501, 8.807, 15.081], [2.984, 5.12, 16.79], [7.194, 7.771, 13.438], [4.874, 1.47, 18.182], [5.918, 8.676, 17.4], [5.196, 7.172, 15.033], [8.623, 1.571, 12.812], [9.219, 8.189, 14.207], [6.22, 2.049, 15.835], [1.472, 2.791, 14.288], [0.868, 4.547, 17.068], [8.186, 8.112, 16.382], [8.281, 3.516, 16.406], [1.752, 8.199, 20.368], [7.262, 5.342, 10.775], [6.573, 0.64, 12.212], [9.083, 9.172, 18.801], [2.466, 7.683, 13.555], [0.777, 8.115, 18.252], [3.615, 2.959, 15.721], [7.166, 6.317, 18.666]]}, "structure_after_r2SCAN": {"cell_angstrom": [10.5, 10.5, 30.0], "elements": "Si O Si O Si O Si Si O O O Si O Si O O O Si O O O O Si O Si O O O O Si O O O O O O Si Si Si Si Si O O O O O Si O O O O O O O O O Si O O O Si Si O O O Si O Si O O Si Si O O Hf Hf O O Hf O Hf O O O O Hf Hf O Hf O Hf O O Hf O O O O O Hf O Hf O O O O Hf O O O O Hf O O Hf O O Hf Hf O O Hf O Hf Hf O Hf O O O Hf O O O Hf O O O O O O Hf Hf O O Th Th O Ba O O Th Th O Th O O Ba O O O O O Th O O", "tags": "0101000011111101111111011001100100101110100001111000001000010100110100101212211221211221122211122111212111112212111122111222121212212212221212221111111111111111111111", "positions_angstrom": [[3.743, 9.258, 7.39], [5.288, 3.642, 10.98], [0.996, 9.025, 6.549], [3.93, 1.484, 11.034], [5.669, 6.847, 7.557], [3.729, 0.395, 7.604], [1.188, 6.043, 6.23], [9.689, 3.949, 5.998], [9.271, 0.685, 17.153], [1.751, 0.92, 12.837], [0.084, 9.024, 15.922], [8.732, 0.889, 9.368], [0.003, 6.523, 13.514], [1.48, 4.351, 11.051], [6.398, 7.084, 8.982], [7.261, 5.827, 14.966], [4.78, 1.94, 13.41], [6.438, 4.409, 11.824], [0.267, 4.589, 10.013], [8.918, 9.807, 9.674], [5.644, 5.432, 12.823], [1.011, 3.372, 12.208], [3.985, 4.706, 6.351], [8.823, -0.075, 14.794], [4.708, 1.817, 15.038], [5.349, 4.508, 5.425], [6.988, 3.467, 7.259], [9.018, 1.74, 10.678], [4.1, 0.332, 15.4], [10.188, 5.199, 8.664], [9.614, 4.097, 7.626], [9.513, 9.504, 12.261], [8.946, 6.193, 8.948], [3.477, 3.138, 6.589], [1.935, 5.751, 11.736], [4.702, 2.614, 8.671], [5.035, 0.846, 12.255], [6.188, 6.5, 13.888], [4.142, 2.95, 10.15], [4.295, 1.884, 7.287], [10.12, 0.105, 15.83], [2.595, 9.152, 6.241], [4.532, 5.652, 7.601], [8.241, 4.316, 5.293], [0.747, 9.041, 8.16], [2.732, 3.699, 10.178], [1.596, 6.276, 13.258], [8.389, 7.637, 10.895], [0.556, 8.241, 10.446], [8.18, 1.117, 6.255], [0.695, 7.567, 5.882], [9.844, 1.242, 8.264], [0.072, 10.287, 6.061], [0.232, 5.026, 5.412], [2.04, 10.281, 10.348], [2.716, 5.594, 5.826], [6.854, 4.629, 6.107], [5.634, 1.477, 6.474], [7.288, 1.22, 8.665], [3.961, 10.082, 12.403], [9.772, 1.103, 6.613], [9.521, 8.808, 10.788], [5.046, 8.304, 7.054], [3.22, 8.6, 8.784], [5.299, 5.054, 16.985], [7.691, 6.569, 9.88], [6.85, 6.189, 6.617], [1.689, 8.948, 9.462], [0.929, 5.877, 7.841], [10.278, 2.436, 5.814], [2.662, 0.371, 11.693], [7.044, 1.832, 7.169], [4.097, 4.681, 20.84], [2.841, 2.933, 22.466], [8.015, 9.628, 20.377], [1.592, 6.425, 24.052], [5.695, 4.68, 24.476], [9.281, 8.134, 20.865], [2.453, 9.972, 20.364], [0.446, 4.676, 24.478], [1.593, 2.928, 24.052], [1.239, 1.152, 20.724], [8.09, 2.927, 22.466], [3.695, 3.678, 18.629], [6.734, 8.081, 20.472], [9.504, 8.176, 22.948], [6.842, 2.928, 24.052], [0.937, 0.958, 15.6], [2.674, 2.954, 20.363], [0.448, 8.176, 24.472], [4.255, 8.18, 22.948], [5.369, 9.929, 22.662], [1.783, 6.027, 18.513], [5.423, 4.754, 19.131], [9.626, 6.263, 18.706], [0.447, 1.178, 24.475], [8.089, 6.431, 22.465], [6.516, 3.003, 18.937], [3.972, 8.243, 20.892], [5.151, 8.427, 19.214], [2.888, 4.681, 24.424], [8.171, 6.43, 20.236], [0.118, 6.424, 22.662], [7.336, 3.379, 12.638], [3.858, 1.24, 20.713], [8.907, 1.117, 20.537], [7.655, 9.738, 17.201], [9.334, 4.676, 20.751], [0.12, 2.928, 22.662], [2.839, 9.927, 22.464], [9.636, 2.631, 14.324], [9.505, 4.676, 22.949], [1.506, 4.665, 20.546], [9.283, 3.07, 18.724], [0.01, 1.287, 19.104], [2.464, 7.519, 16.503], [8.139, 1.181, 24.424], [1.591, 9.926, 24.049], [6.407, 6.74, 16.634], [1.341, 2.696, 18.794], [6.843, 4.863, 20.625], [9.505, 1.178, 22.948], [5.697, 1.178, 24.477], [6.841, 6.429, 24.051], [7.976, 3.158, 20.3], [2.889, 8.178, 24.422], [2.744, 6.392, 20.345], [2.889, 1.18, 24.417], [4.293, 6.597, 18.95], [8.136, 4.679, 24.42], [4.255, 4.679, 22.949], [1.043, 10.14, 18.659], [8.14, 8.178, 24.424], [8.089, 9.93, 22.466], [0.303, 4.57, 18.848], [5.368, 2.928, 22.663], [2.84, 6.428, 22.465], [5.698, 8.181, 24.475], [3.692, 9.711, 18.81], [0.116, 9.927, 22.662], [2.151, 5.172, 14.35], [4.257, 1.178, 22.946], [6.843, 9.928, 24.053], [5.368, 6.43, 22.661], [6.622, 10.226, 18.922], [3.372, 8.767, 14.999], [2.954, 5.13, 16.639], [6.943, 7.794, 13.317], [4.662, 1.385, 18.01], [5.706, 8.574, 17.16], [4.998, 7.017, 14.926], [8.518, 1.477, 12.766], [9.037, 8.069, 14.054], [6.159, 1.854, 15.75], [1.34, 2.796, 14.322], [0.837, 4.35, 16.797], [8.028, 8.043, 16.224], [8.088, 3.458, 16.235], [1.565, 8.069, 20.153], [7.261, 5.299, 10.759], [6.532, 0.523, 11.977], [8.871, 9.09, 18.572], [2.33, 7.718, 13.432], [0.568, 7.999, 18.053], [3.588, 2.91, 15.537], [6.966, 6.282, 18.509]]}, "run_times": ["melt and quench of 2 cells with the learned potential PET-MAD, 64 runs (166 atoms): 2,287 to 4,981 s each on 4 vCPUs (AMD EPYC, Intel Xeon).", "r²SCAN relaxation, 128 runs (166 atoms): 161 to 1,592 s each on 16 vCPUs (AMD EPYC, Intel Xeon).", "HSE06 single point, 4 runs (166 atoms): 442 to 631 s each on 16 vCPUs (AMD EPYC)."]}